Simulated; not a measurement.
{"material": "amorphous Zr₆₇W₃₃", "nominal_atomic_percent": {"W": 33.0, "Zr": 67.0}, "how_its_cells_were_made": "The learned potential PET-MAD-S 1.6 cooled 6 melts of about 100 atoms (starting temperature 2200 to 2500 K) at 17 to 52 K/ps, with its pressure corrected to DFT's, to 45% of their starting temperature, and then to 300 K in a few ps. VASP, in r²SCAN at one k-point, without spin, then relaxed each glass's atoms and volume at 0 K. So fast a quench leaves more disorder than a real glass has, and the composition may really crystallise or unmix.", "cell": "Number 4 of 6. One cell's values scatter about the glass's.", "atoms_in_the_cell": {"W": 33, "Zr": 67}, "structure": {"method": "A learned potential's quench, relaxed in r²SCAN by VASP.", "cubic_cell_side_angstrom": 12.771, "positions_angstrom": {"W": [[7.57, 0.52, 2.59], [12.67, 6.1, 10.03], [10.44, 5.26, 3.52], [8.69, 7.04, 12.45], [5.05, 4.42, 2.46], [3.46, 10.92, 8.64], [5.66, 9.81, 3.24], [10.3, 0.39, 10.38], [6.71, 9.09, 11.62], [0.34, 5.09, 3.89], [11.3, 10.05, 1.64], [4.12, 2.82, 4.59], [6.64, 2.57, 3.82], [1.16, 7.85, 4.78], [12.39, 7.8, 8.12], [10.24, 5.34, 11.01], [9.69, 8.48, 7.17], [5.49, 12.04, 7.57], [2.4, 6.33, 9.01], [7.2, 8.46, 1.43], [7.27, 7.43, 7.1], [8.82, 5.75, 5.67], [1.55, 3.1, 5.19], [5.33, 7.06, 2.89], [10.45, 8.02, 9.88], [9.77, 7.79, 2.0], [5.36, 9.24, 8.06], [9.81, 10.84, 6.05], [10.64, 9.15, 4.12], [10.36, 5.2, 0.94], [4.83, 0.77, 12.16], [3.09, 8.75, 3.33], [4.8, 6.51, 7.76]], "Zr": [[7.0, 2.36, 0.68], [2.81, 6.47, 1.75], [3.13, 1.02, 9.85], [8.55, 10.62, 2.95], [8.65, 3.13, 6.28], [3.65, 3.88, 7.42], [0.76, 2.14, 7.78], [3.1, 5.71, 4.76], [1.08, 9.03, 10.13], [4.21, 8.27, 10.31], [0.62, 10.41, 3.61], [10.94, 12.45, 3.73], [9.36, 2.69, 2.92], [2.27, 3.64, 2.34], [1.05, 11.79, 8.48], [0.22, 12.34, 1.39], [2.6, 11.53, 11.72], [11.45, 6.85, 5.55], [6.07, 5.1, 5.25], [8.03, 9.94, 9.04], [10.42, 2.58, 12.34], [5.93, 1.94, 9.93], [7.94, 7.92, 4.3], [5.65, 6.36, 0.08], [3.21, 0.82, 6.68], [8.42, 0.44, 5.26], [8.87, 2.7, 9.59], [1.85, 1.64, 0.16], [7.46, 7.02, 9.87], [9.2, 9.89, 12.3], [12.01, 10.83, 11.75], [11.03, 10.59, 8.99], [1.84, 3.82, 10.17], [7.75, 5.44, 2.31], [7.03, 10.3, 5.94], [11.65, 3.35, 9.48], [6.33, 11.44, 0.83], [10.15, 5.6, 8.09], [6.02, 2.07, 6.8], [7.07, 4.68, 8.17], [5.46, 11.41, 10.49], [0.11, 4.55, 12.7], [8.04, 0.1, 8.28], [9.94, 12.7, 0.87], [1.36, 9.36, 0.74], [3.21, 10.77, 5.53], [11.45, 3.26, 5.63], [4.36, 9.05, 0.53], [11.7, 7.68, 12.37], [10.84, 0.6, 7.59], [7.9, 0.09, 11.41], [5.38, 12.62, 4.43], [4.5, 1.47, 1.96], [2.2, 6.57, 11.84], [4.85, 4.99, 10.14], [12.26, 2.57, 2.6], [2.4, 8.41, 7.28], [12.37, 9.99, 6.29], [3.31, 11.39, 2.07], [4.01, 3.62, 12.5], [2.11, 0.76, 3.66], [12.59, 7.23, 2.34], [4.9, 8.12, 5.46], [0.73, 5.22, 7.12], [7.71, 4.46, 11.76], [0.07, 0.88, 10.83], [0.24, 0.24, 5.68]]}}, "density": {"method": "The volume that VASP's r²SCAN gave after the learned potential's quench.", "known_error": "Against 31 measured amorphous metals it was 3% high on average, and its root-mean-square error in a change was 9%.", "g_per_cm3": 9.71}, "resistivity": {"method": "Calculated by the Kubo–Greenwood formula, in r²SCAN without spin, by our plane-wave PAW DFT code, at 500 eV on a shifted 3×3×3 mesh. The formula's delta function is broadened to a half-width of 0.1 eV at 1/e of its height. The conductivity is averaged over the axes. The structure is VASP's relaxed one, with no thermal motion, so the temperature enters only by the Fermi function. Spin–orbit coupling, localisation beyond the cell, and a real sample's impurities, voids and surfaces are left out.", "known_error": "It narrowly missed our bar on 93 measured amorphous metals with under 40% of Mn, Fe and Co. It was about 10% low on average, and the root-mean-square error of the logarithm was 26% (32% among films), against 53% for one constant. By a split made afterwards, the 71 that are based on transition metals give 21% against 28%, with 83% of clearly different pairs in the right order, where our bar is 85%. All ten that measure over 300 µΩ cm came out at 0.4 to 0.7 of that. Only one of the 93 held nitrogen, and none was a boride or phosphide of an early transition metal.", "at_300_k_microohm_cm": 135.0, "at_other_broadenings_microohm_cm": {"0.05 eV": 136.0, "0.2 eV": 135.0, "0.4 eV": 133.0}, "notes_on_the_results": {"cautions": ["Among the checked alloys that were calculated at 100 to 200 µΩ cm, one constant did as well as this method (22%), so a small difference from another such alloy may not be real."]}}, "density_of_states": {"method": "Our sums over the same levels, in r²SCAN without spin, by our plane-wave PAW DFT code, each broadened by exp(−x²/s²) with s = 0.15 eV, and counting both spins.", "known_error": "It wasn't checked against measurements. A measured Sommerfeld coefficient is larger than the bare one, by the electrons' coupling to vibrations and spins.", "at_the_fermi_level_per_ev_and_atom": 1.0}, "run_times": ["r²SCAN ground state and Kubo–Greenwood sums in our DFT code (100 atoms): 392 s on 16 vCPUs (AMD EPYC)."]}